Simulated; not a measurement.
{"formula": "Mg14GaSi", "space_group": "Amm2", "property": "electric field gradients and quadrupole couplings", "method": {"name": "r²SCAN", "program": "dft", "known_error": "In our tests on 74 crystals, 83 quadrupole couplings of various elements lay typically 10% from the measured ones, and within 25% four times in five, though small ones can be far off."}, "notes": ["The gradients are for atoms at rest. Vzz is the tensor's principal value of largest size. A coupling is the size of eQVzz/h, for the isotope's tabulated quadrupole moment Q (Stone, IAEA, INDC(NDS)-0833, 2021). A site's number counts its element's sites in the structure's order."], "caution": "Some of these results are doubtful; see the notes after them.", "values": {"sites": {"Mg1": {"Vzz_1e21_V_per_m2": 0.11, "asymmetry": 0.89, "isotope": "25Mg", "quadrupole_coupling_size_MHz": 0.551, "highest_NQR_line_MHz": 0.149}, "Mg2": {"Vzz_1e21_V_per_m2": -0.14, "asymmetry": 0.75, "isotope": "25Mg", "quadrupole_coupling_size_MHz": 0.693, "highest_NQR_line_MHz": 0.191}, "Mg3": {"Vzz_1e21_V_per_m2": 0.33, "asymmetry": 0.25, "isotope": "25Mg", "quadrupole_coupling_size_MHz": 1.58, "highest_NQR_line_MHz": 0.468}, "Mg4": {"Vzz_1e21_V_per_m2": 0.35, "asymmetry": 0.58, "isotope": "25Mg", "quadrupole_coupling_size_MHz": 1.68, "highest_NQR_line_MHz": 0.475}, "Mg5": {"Vzz_1e21_V_per_m2": 0.31, "asymmetry": 0.68, "isotope": "25Mg", "quadrupole_coupling_size_MHz": 1.51, "highest_NQR_line_MHz": 0.422}, "Mg6": {"Vzz_1e21_V_per_m2": -0.69, "asymmetry": 0.56, "isotope": "25Mg", "quadrupole_coupling_size_MHz": 3.34, "highest_NQR_line_MHz": 0.951}, "Mg7": {"Vzz_1e21_V_per_m2": -0.24, "asymmetry": 0.13, "isotope": "25Mg", "quadrupole_coupling_size_MHz": 1.15, "highest_NQR_line_MHz": 0.344}, "Ga": {"Vzz_1e21_V_per_m2": 5.67, "asymmetry": 0.29, "Vzz_axis": "along b (towards a neighbouring Si)", "isotope": "69Ga", "quadrupole_coupling_size_MHz": 23.5, "highest_NQR_line_MHz": 11.9}, "Si": {"Vzz_1e21_V_per_m2": 0.95, "asymmetry": 0.01}}}, "structure": {"cell": {"a": 10.016, "b": 6.345, "c": 10.749}, "sites": [["Mg", "2a", 0, 0, 0], ["Mg", "2a", 0, 0, 0.4996], ["Mg", "4c", 0.2507, 0, 0.6701], ["Mg", "4c", 0.2531, 0, 0.1697], ["Mg", "4d", 0, 0.2492, 0.2534], ["Mg", "4e", 0.5, 0.2494, 0.7426], ["Mg", "8f", 0.2674, 0.2485, 0.9234], ["Ga", "2b", 0.5, 0, 0.5036], ["Si", "2b", 0.5, 0, 0.0074]], "relaxed_in": "r²SCAN", "starting_structure": "a calculated one from the Alexandria database"}, "ground_state": {"method": "r²SCAN", "program": "dft", "energy_above_hull_meV_per_atom": 90, "magnetic_order": "none"}, "notes_on_the_results": {"notes": ["By Löwdin's projections, Ga's p orbital along the axis of Vzz holds 0.80 electrons, and the two across it 1.23 each on average. These counts move charge from anions to cations, so they compare only between sites with like neighbours, and to about 0.03 electron. In our tests such counts followed large changes of a gradient, but not always those of about 10%.", "At Mg1, Mg2, Mg3, Mg4, Mg5, Mg6, Mg7 and Si, a coarser mesh of k-points may change the gradient by up to a quarter, or by 0.04 × 10²¹ V/m² where it is small.", "Where the asymmetry is near 1, Vzz's sign and axis say little.", "The remaining notes are on the crystal's structure and ground state.", "Another structure of this formula, one from the Materials Project in space group P-6m2, lies 7 meV per atom below the crystal."]}, "run_times": {"this_property": ["r²SCAN single point with electric field gradients, 2 runs (16 atoms): 11 s (288 k-points) and 24 s (600 k-points) on 16 vCPUs (AMD EPYC).", "r²SCAN single point (16 atoms, 640 k-points): 24 s on 16 vCPUs (AMD EPYC).", "Together these used 16 vCPU-minutes."]}}